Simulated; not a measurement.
{"formula": "Sc3SnS6", "space_group": "R-3", "property": "phonon spectrum", "method": {"name": "harmonic phonons by finite displacements in r²SCAN", "program": "The DFT code for the forces and phonopy 4.13 for the interpolation, with our own scripts for the force constants and sums", "known_error": "In our tests of r²SCAN on insulators without moments, the highest optical frequency at Γ, without any longitudinal shift, was typically 1.3% from the measured one (91 crystals) and the entropy at 298 K 1.2% (62), with nine in ten within about 6 and 4%, but one soft polar mode was 30% too low."}, "notes": ["The force constants are from frozen waves at 4 distinct wavevectors, on a superlattice that is at least 15 Å across.", "The LO–TO splitting is from Born charges and ε∞ found by perturbation theory with r²SCAN.", "The optical frequencies at Γ are without the shift of the longitudinal modes.", "The sums over the modes are given whether or not the crystal survives to each temperature, and leave out anharmonicity and thermal expansion.", "An instability between the calculated wavevectors could be missed, as could a weak one to a uniform strain.", "The Debye temperature is that of a Debye spectrum with the same mean frequency, and can lie far from the usual one, which rests on the sound waves.", "The dispersion's lines are in the reciprocal axes of the conventional cell, and run from Γ up to the wave that doubles the primitive cell. A point with * is interpolated, which is least sure for the lowest branches, and can make a real mode imaginary. At ζ = 0 the longitudinal modes have their shift for that direction.", "Wavevectors q are in the reciprocal axes of the conventional cell.", "The values leave out spin–orbit coupling."], "caution": "The crystal's structure or ground state is in some doubt; see the notes after the results.", "values": {"has_imaginary_modes": false, "highest_frequency_cm-1": 388, "optical_frequencies_at_gamma_cm-1": [71, 81, 81, 93, 93, 116, 122, 134, 139, 139, 140, 148, 148, 157, 157, 161, 171, 177, 177, 182, 182, 186, 193, 197, 197, 205, 205, 222, 223, 223, 223, 223, 230, 236, 244, 246, 246, 252, 252, 261, 264, 273, 273, 281, 281, 295, 295, 300, 305, 305, 321, 337, 337, 341, 341, 350, 361], "highest_longitudinal_frequency_at_gamma_cm-1": 388, "frequencies_at_zone_boundary_cm-1": {"q = (1/2, 0, 1/2)": [53, 58, 62, 63, 79, 93, 96, 107, 107, 120, 122, 124, 128, 128, 142, 148, 154, 159, 169, 169, 172, 177, 181, 189, 189, 190, 198, 204, 205, 207, 211, 216, 220, 223, 225, 227, 233, 238, 241, 253, 261, 264, 268, 268, 275, 278, 285, 291, 295, 301, 303, 309, 320, 323, 330, 338, 354, 354, 362, 364], "q = (0, 1/2, 1)": [55, 63, 68, 79, 87, 91, 95, 97, 103, 111, 116, 123, 128, 140, 146, 148, 154, 160, 171, 171, 172, 177, 184, 185, 187, 190, 196, 198, 203, 206, 207, 213, 217, 224, 225, 229, 234, 242, 245, 248, 259, 261, 265, 267, 279, 282, 287, 291, 297, 304, 304, 310, 316, 321, 332, 332, 348, 361, 364, 370], "q = (0, 0, 3/2)": [58, 72, 72, 75, 83, 83, 98, 99, 99, 106, 106, 120, 137, 137, 147, 147, 161, 165, 167, 167, 183, 189, 189, 190, 190, 192, 192, 192, 204, 205, 205, 210, 214, 214, 227, 232, 234, 234, 243, 244, 244, 255, 276, 276, 282, 282, 289, 293, 296, 296, 311, 311, 314, 335, 335, 338, 344, 344, 363, 376]}, "dispersion_cm-1": {"(ζ, 0, 0)": {"ζ = 0": [0, 0, 0, 71, 81, 81, 93, 94, 116, 122, 134, 139, 139, 140, 148, 151, 157, 157, 161, 171, 177, 180, 182, 182, 186, 193, 197, 197, 205, 210, 222, 223, 223, 223, 227, 230, 236, 244, 246, 252, 252, 258, 261, 264, 273, 281, 281, 294, 295, 300, 305, 305, 318, 321, 337, 341, 341, 350, 361, 363], "ζ = 3/4*": [59, 61, 70, 72, 83, 89, 98, 100, 106, 107, 119, 124, 135, 137, 138, 147, 154, 158, 170, 172, 174, 177, 182, 186, 188, 192, 196, 199, 201, 203, 208, 218, 219, 222, 228, 231, 237, 243, 244, 248, 251, 261, 266, 274, 276, 281, 281, 288, 297, 305, 306, 309, 316, 321, 331, 341, 345, 352, 363, 375], "ζ = 3/2": [55, 63, 68, 79, 87, 91, 95, 97, 103, 111, 116, 123, 128, 140, 146, 148, 154, 160, 171, 171, 172, 177, 184, 185, 187, 190, 196, 198, 203, 206, 207, 213, 217, 224, 225, 229, 234, 242, 245, 248, 259, 261, 265, 267, 279, 282, 287, 291, 297, 304, 304, 310, 316, 321, 332, 332, 348, 361, 364, 370]}, "(ζ, ζ, 0)": {"ζ = 0": [0, 0, 0, 71, 81, 81, 93, 94, 116, 122, 134, 139, 139, 140, 148, 151, 157, 157, 161, 171, 177, 180, 182, 182, 186, 193, 197, 197, 205, 210, 222, 223, 223, 223, 227, 230, 236, 244, 246, 252, 252, 258, 261, 264, 273, 281, 281, 294, 295, 300, 305, 305, 318, 321, 337, 341, 341, 350, 361, 363], "ζ = 1/3*": [54, 55, 69, 73, 81, 91, 93, 100, 106, 114, 118, 120, 129, 130, 139, 155, 160, 163, 167, 172, 174, 178, 181, 187, 190, 195, 198, 201, 202, 206, 207, 213, 217, 220, 226, 230, 234, 240, 249, 253, 254, 262, 264, 267, 276, 284, 286, 292, 297, 302, 304, 311, 313, 323, 326, 342, 347, 357, 362, 368], "ζ = 1/2": [55, 63, 68, 79, 87, 91, 95, 97, 103, 111, 116, 123, 128, 140, 146, 148, 154, 160, 171, 171, 172, 177, 184, 185, 187, 190, 196, 198, 203, 206, 207, 213, 217, 224, 225, 229, 234, 242, 245, 248, 259, 261, 265, 267, 279, 282, 287, 291, 297, 304, 304, 310, 316, 321, 332, 332, 348, 361, 364, 370]}, "(0, 0, ζ)": {"ζ = 0": [0, 0, 0, 71, 81, 81, 93, 93, 117, 122, 134, 139, 139, 140, 148, 148, 157, 157, 161, 171, 177, 177, 182, 182, 186, 193, 197, 197, 205, 205, 222, 223, 223, 223, 223, 230, 236, 246, 246, 252, 252, 256, 261, 264, 273, 273, 281, 281, 295, 295, 305, 305, 321, 337, 337, 341, 341, 348, 361, 388], "ζ = 3/4*": [50, 50, 65, 83, 83, 90, 102, 102, 109, 117, 117, 127, 133, 135, 135, 145, 155, 155, 167, 172, 172, 178, 178, 185, 192, 193, 193, 200, 200, 205, 205, 216, 222, 229, 229, 233, 240, 242, 242, 255, 256, 256, 267, 272, 276, 276, 282, 282, 299, 299, 308, 308, 322, 325, 325, 343, 343, 352, 360, 382], "ζ = 3/2": [58, 72, 72, 75, 83, 83, 98, 99, 99, 106, 106, 120, 137, 137, 147, 147, 161, 165, 167, 167, 183, 189, 189, 190, 190, 192, 192, 192, 204, 205, 205, 210, 214, 214, 227, 232, 234, 234, 243, 244, 244, 255, 276, 276, 282, 282, 289, 293, 296, 296, 311, 311, 314, 335, 335, 338, 344, 344, 363, 376]}}, "density_of_states": {"bin_width_cm-1": 20, "percent_of_modes": [0, 0, 2, 4, 5, 5, 6, 6, 7, 10, 8, 8, 6, 7, 7, 5, 5, 4, 3, 0]}, "mean_frequency_cm-1": 210, "mean_frequency_by_element_cm-1": {"Sc": 203, "Sn": 121, "S": 229}, "debye_temperature_of_the_mean_frequency_K": 404, "widest_gap_cm-1": 0, "zero_point_energy_meV_per_atom": 39.1, "vibrational_free_energy_meV_per_atom": {"50 K": 39, "100 K": 36, "200 K": 22, "298 K": -3, "600 K": -120, "1000 K": -335}, "vibrational_entropy_J_per_K_mol_atoms": {"50 K": 2.1, "100 K": 8.0, "200 K": 19.7, "298 K": 28.3, "600 K": 44.9, "1000 K": 57.4}, "isochoric_heat_capacity_J_per_K_mol_atoms": {"50 K": 4.7, "100 K": 12.8, "200 K": 20.3, "298 K": 22.7, "600 K": 24.3, "1000 K": 24.7}, "isochoric_specific_heat_at_298_K_J_per_g_K": 0.508, "mean_on_site_force_constant_N_per_m": {"Sc": 125, "Sn": 140, "S": 111}, "rms_displacement_along_one_axis_at_298_K_Å": {"Sc": 0.091, "Sn": 0.096, "S": 0.096}, "rms_displacement_along_one_axis_at_0_K_Å": {"Sc": 0.048, "Sn": 0.039, "S": 0.053}, "rms_displacement_by_axis_at_298_K_Å": {"Sc": {"c": 0.087, "perpendicular to c": 0.093}, "Sn": {"c": 0.1, "perpendicular to c": 0.093}, "S": {"c": 0.093, "perpendicular to c": 0.097}}}, "structure": {"cell": {"a": 10.89, "c": 13.072}, "sites": [["Sc", "18f", 0.0519, 0.269, 0.2084], ["Sn", "3a", 0, 0, 0], ["Sn", "3b", 0, 0, 0.5], ["S", "18f", 0.0163, 0.2283, 0.3982], ["S", "18f", 0.0321, 0.1905, 0.8737]], "relaxed_in": "r²SCAN", "starting_structure": "a calculated one from the Alexandria database"}, "ground_state": {"method": "r²SCAN", "program": "dft", "energy_above_hull_meV_per_atom": 108, "magnetic_order": "none"}, "notes_on_the_results": {"notes": ["The zone's boundary is listed only where a wave doubles the cell. The softest mode there has 55% of its kinetic energy on Sn, 28% on S and 17% on Sc. Sn moves furthest.", "The spectrum has no gap wider than 6 cm⁻¹.", "The remaining notes are on the crystal's structure and ground state.", "In r²SCAN, a gap as narrow as this crystal's is often half the real one, or less."]}, "run_times": {"this_property": ["r²SCAN single point, 96 runs: from 15 s (20 atoms, 128 k-points) to 3.5 min (40 atoms, 64 k-points) on 16 vCPUs, summing to 2.3 h.", "r²SCAN DFPT permittivity and Born charges with their ground state (20 atoms, 108 k-points, further k-points of its own for the field's response): 3.2 min on 16 vCPUs (Intel Xeon).", "phonopy, phonon spectrum and thermal properties from given force constants (20 atoms): 4 s on 4 vCPUs (AMD EPYC).", "phonopy, phonon density of states from given force constants (20 atoms): 2 s on 4 vCPUs (AMD EPYC).", "phonopy, phonon dispersion from given force constants (20 atoms): 2 s on 4 vCPUs (AMD EPYC).", "Together these used 37 vCPU-hours."]}}